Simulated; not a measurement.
{"formula": "Cr2O3", "space_group": "R-3c", "property": "relaxed structure and ground state", "method": {"name": "r²SCAN0", "program": "dft", "in_general": "The crystal is relaxed with density functional theory in a plane-wave PAW code, using r²SCAN0, a hybrid of r²SCAN with a quarter of exact exchange, with spin. DFT starts from a learned potential's guess (PET-MAD or PET-OMat) where that lies near the starting structure, and from the starting structure too where the guess goes far. A few collinear magnetic orders are tried wherever a moment survives, and the relaxation keeps the starting symmetry unless such an order lowers it. All this is at 0 K, for perfectly ordered crystals, without zero-point energy, spin–orbit coupling, a Hubbard U or long-range dispersion forces. Here r²SCAN relaxes each crystal first and searches its magnetic orders. r²SCAN0 then relaxes it again on a coarser k-mesh, and its energy is corrected to the usual mesh by the change that r²SCAN shows between the two. In HSE06, where we tested it, that leaves an error of about 2 meV per atom in an insulator, and up to 20 in a metal. Where both functionals give a crystal no moments and a gap of over 0.15 eV, and r²SCAN shows that the coarser mesh displaces its structure, that is corrected in the same way."}, "structure": {"cell": {"a": 4.942, "c": 13.542}, "sites": [["Cr", "12c", 0, 0, 0.1523], ["O", "18e", 0.3049, 0, 0.25]], "relaxed_in": "r²SCAN0", "starting_structure": "a measured one from the Crystallography Open Database", "before_relaxation": {"space_group": "R-3c", "cell": {"a": 4.957, "c": 13.592}, "sites": [["Cr", "12c", 0, 0, 0.1525], ["O", "18e", 0.3057, 0, 0.25]]}}, "values": {"volume_Å3_per_atom": 9.55, "density_g_per_cm3": 5.29, "formation_energy_eV_per_atom": -2.607, "band_gap_eV": 6.13, "least_direct_gap_eV": 6.16, "magnetic_order": "antiferromagnetic", "net_spin_moment_μB_per_formula_unit": 0.0, "largest_atomic_spin_moment_μB": 2.44}, "measured": ["Measured at an unlisted temperature: a = 4.957 Å and c = 13.592 Å (Sawada, Materials Research Bulletin, 1994; COD 9015000). The relaxed volume is 1.0% smaller. In the measured cell, the relaxed fractional coordinates put every atom within 0.01 Å of its measured place."], "notes_on_the_results": {"notes": ["Relaxed Cr₂O₃: space group R-3c, 10 atoms in the primitive cell, 9.55 Å³ per atom, 5.29 g/cm³", "Neighbours: Cr has 6 O (3 at 1.96 and 3 at 2.00 Å) [CrO₆ octahedron, angles 81 to 99°]. O has 4 Cr (2 at 1.96 and 2 at 2.00 Å). The shortest Cr–Cr distance is 2.65 Å.", "Formation energy: −2.607 eV per atom, from antiferromagnetic bcc Cr (space group Im-3m) and O₂ molecules.", "Magnetism: antiferromagnetic, with no net moment. Spins are opposed in all of the Cr–Cr pairs at 2.65 Å and in all at 2.88 Å. The spins form alternating (012) layers, 1.4 to 2.2 Å apart. The moments within atomic spheres, whose radii are about 0.4 of each atom's shortest bond and so grow with it, are Cr ±2.44 μB. r²SCAN searched the magnetic orders from 12 collinear starts, and its best with opposed spins was then relaxed in r²SCAN0, as were parallel spins. In r²SCAN0 it lies 43 meV per Cr below them. In r²SCAN itself, the best order with opposed spins lies 72 meV per Cr below parallel spins.", "r²SCAN had relaxed the crystal to 9.63 Å³ per atom.", "Band gap (r²SCAN0): 6.13 eV, indirect, from a point near k = (0.17, 0.17, 0) to a point near k = (0, 0.38, 0.77). The least direct gap is 6.16 eV, at the zone-boundary point k = (0, 0.5, 1). On this structure r²SCAN's gap is 2.60 eV, and its least direct gap is 2.66 eV. Here k is in the reciprocal axes of the conventional cell."]}, "run_times": {"this_calculation": ["r²SCAN single point, 19 runs: from 2 s (10 atoms, 4×4×4 k-mesh, light settings) to 29 s (10 atoms, 432 k-points, spin-polarised) on 4 vCPUs, summing to 3.3 min.", "r²SCAN relaxation, 2 runs (10 atoms, spin-polarised, 6 steps): 28 s (108 k-points) and 44 s (98 k-points) on 4 vCPUs (Intel Xeon).", "r²SCAN relaxation (20 atoms, 60 k-points, spin-polarised, 6 steps): 23 s on 16 vCPUs (Intel Xeon).", "r²SCAN0 single point, 4 runs (10 atoms, 4×4×4 k-mesh, spin-polarised): 22 to 33 s each on 16 vCPUs (Intel Xeon), summing to 1.8 min.", "PBEsol+U single point, 2 runs (10 atoms, 3×3×3 k-mesh, spin-polarised): 3 s each on 4 vCPUs (Intel Xeon).", "r²SCAN0 relaxation, 2 runs (10 atoms, 4×4×4 k-mesh, spin-polarised, 5 steps): 91 s to 2.1 min each on 16 vCPUs (Intel Xeon).", "r²SCAN single point with band energies (10 atoms, 432 k-points, bands at 92 k-points, spin-polarised): 15 s on 16 vCPUs (Intel Xeon).", "r²SCAN single point with band energies, 2 runs (10 atoms, 432 k-points, spin-polarised): 29 s (bands at 31 k-points) and 80 s (bands at 12 k-points) on 4 vCPUs (Intel Xeon).", "r²SCAN0 single point with band energies (10 atoms, 108 k-points, bands at 4 k-points, spin-polarised): 2.4 min on 16 vCPUs (Intel Xeon).", "Together these used 2.7 vCPU-hours."]}}